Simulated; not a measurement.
{"title": "Selective deposition: MoCl₅ [molybdenum pentachloride] on a layer of the inhibitor SiMe₃(NMe₂) [(dimethylamino)trimethylsilane] on α-cristobalite SiO₂(101) with 4.9 single silanols per nm²", "layer": {"each_molecule_binds_by": "SiMe₃(NMe₂) + H* → SiC₃H₉* + C₂H₇N", "molecules_in_the_full_cell": 4, "molecules_per_nm2": 2.5, "note": "The layer is taken as given here, whether or not it would form and last at a process's temperature."}, "notation": "A star marks what is bound to the surface, and an inhibitor's group is written as its formula in square brackets.", "series": [{"series": "Selective deposition: MoCl₅ [molybdenum pentachloride] on a layer of SiMe₃(NMe₂) [(dimethylamino)trimethylsilane] on each surface", "what_changes": "the surface"}, {"series": "Selective deposition: each precursor on a layer of SiMe₃(NMe₂) [(dimethylamino)trimethylsilane] on α-cristobalite SiO₂(101) with 4.9 single silanols per nm²", "what_changes": "the precursor"}, {"series": "Selective deposition: MoCl₅ [molybdenum pentachloride] on a layer of each inhibitor on α-cristobalite SiO₂(101) with 4.9 single silanols per nm²", "what_changes": "the inhibitor"}], "method": {"slab": "The slab was cut from the bulk crystal, with two sheets of tetrahedra. Its lowest layers are held at the bulk's places, and their cut bonds are capped with H. Its top was annealed with the learned potential PET-MAD-S 1.6, and r²SCAN+rVV10 then chose among several forms. Learned potentials proposed the layer's packing. For this record DFT relaxed all but the 40 held atoms of the slab's 160 (Si₃₆C₁₂H₄₈O₆₄), in a periodic cell of 12.86 by 12.86 Å at 99° (1.63 nm²) that is 27.5 Å high. Those atoms and that height are the full layer's.", "dft": "Plane-wave PAW DFT, with a cutoff of 540 eV (around which the plane waves fade out), the Γ point alone, Gaussian smearing of 0.01 eV and a dipole correction. Each gas is one molecule in a box, at the same cutoff. Structures were converged on r²SCAN+rVV10's own forces, to 0.05 eV/Å, or at worst 0.1, unless a doubt says otherwise, by our optimiser, in which a learned potential only chooses the next point. Each energy is then a single point with a search for lower electronic states, magnetic ones included. The values in HSE06-D3(BJ), optB88-vdW and rev-vdW-DF2 are such single points on r²SCAN+rVV10's structures, and not those methods' own minima or saddles.", "search": "The structures were proposed by the potential PET-MAD (PET-MAD-S 1.6, learned from r²SCAN without spin), with D3(BJ) added. For binding, the whole precursor was dropped on the layer from up to 32 starts, and the lowest were briefly annealed with the layer. A reaction's own start counts as bound too, unless the potential's way in to it has a hump that would hinder it. A lower start behind such a hump is noted, or listed as a reaction if it binds by over 1.8 eV. Each search's energies count from the lowest, in DFT, of a few forms of the layer alone, among them any lower one that it had itself made. These reactions were searched, unless a note says otherwise: the sort that is fastest on the clean face and up to two others, at the roomiest places that the layer leaves, and the likeliest of a few sorts of attack on the inhibitor. For each, the precursor was lowered into the layer from up to 32 starts, held with its bonds half made, and annealed. The lowest structures were climbed to saddles, or scanned along those bonds. Where the top was low, the precursor was also drawn back out by stages, to look for a higher point on its way in. DFT then converged the best path's top and its products, but didn't follow the path between them. A saddle has a negative curvature in DFT along the reacting bonds, and may have soft unstable motions besides. Where none was reached, the top is a structure that springs held, without the springs' energy, which can lie above or below the true saddle. Where the way in has a top too, the values are for the one whose free energy at 500 K is estimated to be higher, and each rate takes whichever is higher by its own method and temperature. A second learned potential also annealed some of the best structures, and its structure is used where DFT found that clearly lower. A lower pose or path, or another reaction altogether, may exist.", "states": "All of these are r²SCAN+rVV10's, unless a key names another method. An atom's number is its place in the cell, and a bonded neighbour is any atom within about 1.3 times the sum of the covalent radii, which at a saddle can be a mere contact. Energies count from the surface before the step, with any arriving gas far away. Atoms' moments are Hirshfeld's. A slab's gap and edges are those of the whole thin slab at its k-points, surface states and underside included, so they aren't the material's own. The dipole is the whole cell's, and is positive where its positive end is on top. The room above a site is the mean distance to the inhibitors' nearest heavy atom from points 1.5, 3 and 4.5 Å above it, each counted up to 6 Å. Positions are those of the precursor and the atoms that hold it, with the vacuum along +z.", "rates": "Rates are by transition-state theory, from each named method's energies on r²SCAN+rVV10's structures, with a value for each temperature. The spread is the range of the methods' logarithms. rev-vdW-DF2 and optB88-vdW are close kin, so their agreement shows little. Gases are ideal, with their translation, rigid rotation, symmetry number and spin. Vibrations from the clean face are r²SCAN+rVV10's harmonic ones for the same sort of state without the inhibitor, so they leave out any entropy that crowding takes. Estimated vibrations come from a rule of ours, which turns a gas's rigid motions into soft vibrations and is fitted to calculated ones, so their prefactors are only typical ones. On 919 calculated states, most of them outside that fit, it misses the free energy's thermal part by 12% on average (about 13-fold in a rate at 280 °C), and by far more with bulky ligands, so it's shifted to match a like calculated state where there is one. Every site is taken to cover 0.2 nm², to match the calculated one, to ignore its neighbours and to trap each molecule that strikes it while it's empty. Desorption follows from that by detailed balance. “At once” marks a constant over kT/h, about 10¹³ s⁻¹, where this theory fails and no spread is given. A reaction's rate is how fast an unreacted site is converted for good, if that were its only reaction. A product can fall back until its by-product leaves, or until a further step uses it up, which is assumed to take a second. Only the time that a site spends unreacted is counted, so a rate can exceed that step's. The rate includes the wait for a molecule, so it can't exceed the collisions, and methods that all reach that limit may still differ on the barrier. Tunnelling, other conformers and a weakly bound molecule's free gliding are left out, so the spread isn't the whole error. These are single steps on an ideal face, and not rates of growth."}, "known_errors": ["This method's transition states missed our check against measurements: r²SCAN+rVV10 put 18 of 19, mostly of small molecules on silicon and metals, lower against the gas than experiments do, and was off by 0.38 eV on average (76% of their mean size, or 3.7 decades in a rate at 250 °C), and rev-vdW-DF2 by 0.30 eV (59%). A second check judged r²SCAN+rVV10's mean errors by pass marks that we fixed beforehand. Its measurements are mostly of small molecules, and its desorptions mostly of weakly bound ones, near 200 K. The 55 free-energy barriers to desorption from metals were 22% off, mostly too high, which passes, but is no better than guessing one value for all (rev-vdW-DF2 was 30% off, mostly too low, and misses). Without Au and Ag r²SCAN+rVV10's error is 32%, which would miss. The 31 on bare oxides and graphite were 18% off, which passes (rev-vdW-DF2 was 29% off, and misses). The 20 prefactors of desorption were 1.5 decades off, mostly too high, which only just passes, but is no better than guessing one value for all. The 16 free-energy barriers to a first reaction on metals were 26% off, mostly too low, which misses (rev-vdW-DF2 was 26% off, mostly too low, and misses). The 14 free-energy barriers to a layer's decomposition on metals were 51% off, mostly too high, which misses, and is no better than guessing one value for all (rev-vdW-DF2 was 50% off, and misses). The worst was four times too high, in a perfect layer that left its fragments no free site, and 3 more layers gave no value. The 10 chances that a precursor reacts at a collision were 4.2 decades off, too high in 8, which misses, and is no better than guessing one value for all (rev-vdW-DF2 was 4.0 decades off, too high in 8, and misses). About half of those references are our estimates from the dose that saturates a face, whereas the calculation is for its best site. The 12 chances that H₂ or CH₄ reacts at a collision with a metal were 1.6 decades off, too high in 12, which passes (rev-vdW-DF2 was 1.0 decades off, too high in 10, and passes). The 43 full layers' densities were 27% off, which misses. On metals the outcome was right for 42 of 43 molecules that react on heating, and 18 of 27 that leave whole, which misses. Another 5 of its slowest cases hadn't ended. No rate was checked for a precursor of Mo, Ru or Hf, on a native oxide, or for any precursor on a layer.", "The layer is one packing in a small periodic cell, on an ideal slab, and a missing molecule repeats in every cell. A real layer has a range of gaps, and boundaries and dirt, and can spread aside to make room. A co-reactant can also change it, as by hydrolysing a silane's remaining ligands. So these numbers don't say whether a real film grows. No barrier in a layer has been checked against a measurement.", "Forty cases on layers were searched again, from another seed and with twice the effort. In r²SCAN+rVV10, 76 bound states moved by 0.06 eV on average (5% of the binding), and three were lower by 0.2 to 0.9 eV. 126 reactions' tops moved by 0.15 eV (13% of their mean distance from the gas's level): 12 were lower by 0.2 to 1.3 eV, and 14 higher by 0.2 to 1.0. So the fastest rate at 250 °C moved over a hundredfold on 17 of 75 faces. Both searches share their potentials and their rules for sites, and can miss the same path.", "Outside the rates, energies are electronic ones, extrapolated to no smearing, with no zero-point, thermal or entropy terms and no spin–orbit coupling. They hold for this slab and coverage, and the slab's size wasn't varied for this case.", "These are calculated steps on ideal slabs, and no forecast of whether or where a film grows, even where the methods agree. A rule that we built on such steps called 22 of 50 published cases of selective deposition rightly (44%), where always saying “no selectivity” gets 25."], "on_the_full_layer": {"the_layer_alone": {"room_above_the_roomiest_site_Å": 2.9, "gap_eV": {"r²SCAN+rVV10": 6.04, "HSE06-D3(BJ)": 6.81}, "band_edges_from_the_vacuum_eV": {"r²SCAN+rVV10": {"highest_filled": -6.89, "lowest_empty": -0.85}, "HSE06-D3(BJ)": {"highest_filled": -7.53, "lowest_empty": -0.72}}, "dipole_e_Å": 0.52}, "binding": {"value": {"quantity": "adsorption energy of the whole precursor, which is negative where it binds", "eV": {"r²SCAN+rVV10": -0.48, "HSE06-D3(BJ)": -0.61, "optB88-vdW": -0.63, "rev-vdW-DF2": -0.42}, "agreement": "The slab's 4 methods with dispersion agree on the sign, and span 0.21 eV, or 44% of r²SCAN+rVV10's value."}, "held_by": "no bond or hydrogen bond, going by distances", "shortest_distances_Å": {"its Cl to an inhibitor's H": 2.79}, "height_of_its_Mo_above_the_undisturbed_layer's_highest_heavy_atom_Å": 2.2, "bader_charge_of_the_bound_molecule_e": -0.02}, "reactions": [{"sort": "exchange of its Cl with the face's O–H", "equation": "O–H* + MoCl₅ → O–MoCl₄* + HCl"}, {"sort": "an attack across the Si–O bond that anchors the inhibitor", "equation": "O–[C₃H₉Si]* + MoCl₅ → O–MoCl₄* + [C₃H₉Si]Cl"}], "rates": {"celsius": [250, 400, 550], "gas_pressure_Pa": 10, "log10_collisions_with_a_site_per_second": [4.1, 4.1, 4.0], "the_whole_molecule": {"vibrations": "estimated", "entropy_of_adsorption_J_per_mol_K_at_400_C_and_1_bar": -166, "desorption": {"log10_rate_constant_per_second": {"r²SCAN+rVV10": ["at once", "at once", "at once"], "rev-vdW-DF2": ["at once", "at once", "at once"], "optB88-vdW": [11.9, 13.0, "at once"], "HSE06-D3(BJ)": [12.1, 13.1, "at once"]}}, "log10_share_of_sites_taken_if_it_did_not_react": {"r²SCAN+rVV10": [-9.1, -10.0, -10.4], "rev-vdW-DF2": [-9.7, -10.4, -10.8], "optB88-vdW": [-7.7, -8.9, -9.5], "HSE06-D3(BJ)": [-7.9, -9.0, -9.7], "spread": [2.0, 1.5, 1.3]}}, "reactions": [{"equation": "O–H* + MoCl₅ → O–MoCl₄* + HCl"}, {"equation": "O–[C₃H₉Si]* + MoCl₅ → O–MoCl₄* + [C₃H₉Si]Cl, where the inhibitor's group is in square brackets", "vibrations": "estimated", "over_its_transition_state_from_the_bound_molecule": {"log10_prefactor_per_second_at_400_C": 10.7, "log10_rate_constant_per_second": {"r²SCAN+rVV10": [-18.1, -11.7, -7.6], "rev-vdW-DF2": [-19.1, -12.5, -8.2], "optB88-vdW": [-18.6, -12.1, -7.9], "HSE06-D3(BJ)": [-19.3, -12.6, -8.3], "spread": [1.2, 0.9, 0.7]}}, "log10_rate_per_site_per_second_if_it_were_the_only_reaction": {"r²SCAN+rVV10": [-27.2, -21.6, -18.0], "rev-vdW-DF2": [-28.8, -22.8, -19.0], "optB88-vdW": [-26.4, -20.9, -17.5], "HSE06-D3(BJ)": [-27.2, -21.6, -18.0], "spread": [2.4, 1.9, 1.5]}}]}}, "on_the_layer_with_one_molecule_missing": {"the_layer_alone": {"room_above_the_roomiest_site_Å": 4.8, "gap_eV": {"r²SCAN+rVV10": 5.95, "HSE06-D3(BJ)": 6.75}, "band_edges_from_the_vacuum_eV": {"r²SCAN+rVV10": {"highest_filled": -6.94, "lowest_empty": -0.99}, "HSE06-D3(BJ)": {"highest_filled": -7.59, "lowest_empty": -0.84}}, "dipole_e_Å": 0.45}, "binding": {"value": {"quantity": "adsorption energy of the whole precursor, which is negative where it binds", "eV": {"r²SCAN+rVV10": -0.77, "HSE06-D3(BJ)": -0.92, "optB88-vdW": -0.98, "rev-vdW-DF2": -0.69}, "agreement": "The slab's 4 methods with dispersion agree on the sign, and span 0.29 eV, or 38% of r²SCAN+rVV10's value."}, "held_by": "hydrogen bonding of its Cl to the face's H", "shortest_distances_Å": {"its Cl to the face's H": 2.26}, "height_of_its_Mo_above_the_undisturbed_layer's_highest_heavy_atom_Å": 0.3, "bader_charge_of_the_bound_molecule_e": 0.01}, "reactions": [{"sort": "exchange of its Cl with the face's O–H", "equation": "O–H* + MoCl₅ → O–MoCl₄* + HCl", "outcome": "DFT converged a saddle. On the way in between the inhibitors, the potential found no hump that lay above both its own top of the reaction and a level 1.1 eV under the gas.", "doubts": ["Some of these results are doubtful; see the notes after them."], "values": [{"quantity": "energy of the saddle, from the layer and the gas apart", "eV": {"r²SCAN+rVV10": -0.24, "HSE06-D3(BJ)": -0.27, "optB88-vdW": -0.35, "rev-vdW-DF2": -0.06}, "agreement": "The slab's 4 methods with dispersion agree on the sign, and span 0.29 eV, or 121% of r²SCAN+rVV10's value."}, {"quantity": "barrier, from the bound precursor to the saddle", "eV": {"r²SCAN+rVV10": 0.54, "HSE06-D3(BJ)": 0.64, "optB88-vdW": 0.63, "rev-vdW-DF2": 0.62}, "agreement": "The slab's 4 methods with dispersion span 0.10 eV, or 19% of r²SCAN+rVV10's value."}, {"quantity": "that top less the same reaction's on the clean face, each from its own reactants apart, in its own cell and at its own best site, which needn't be the same one", "eV": {"r²SCAN+rVV10": 0.75, "HSE06-D3(BJ)": 0.8, "optB88-vdW": 0.68, "rev-vdW-DF2": 0.75}, "agreement": "The slab's 4 methods with dispersion agree on the sign, and span 0.12 eV, or 16% of r²SCAN+rVV10's value."}, {"quantity": "reaction energy with all the products on the surface, from the layer and the gas apart", "eV": {"r²SCAN+rVV10": -0.54, "HSE06-D3(BJ)": -0.61, "optB88-vdW": -0.61, "rev-vdW-DF2": -0.31}, "agreement": "The slab's 4 methods with dispersion agree on the sign, and span 0.30 eV, or 56% of r²SCAN+rVV10's value."}, {"quantity": "reaction energy with its last product in the gas, from the layer and the gas apart", "eV": {"r²SCAN+rVV10": -0.47, "HSE06-D3(BJ)": -0.66, "optB88-vdW": -0.56, "rev-vdW-DF2": -0.32}, "agreement": "The slab's 4 methods with dispersion agree on the sign, and span 0.34 eV, or 72% of r²SCAN+rVV10's value."}], "states": [{"state": "the reaction's top", "energy_eV": -0.24, "lengths_Å": {"H102–Cl150": 1.86, "Mo149–O106": 1.98, "O99–H102": 1.04, "H109–O99": 1.01, "Mo149–Cl150": 2.52, "O106–H109": 1.72}, "height_of_its_Mo_above_the_undisturbed_layer's_highest_heavy_atom_Å": -0.6, "bonded_neighbours_Å": {"O99": "H109 1.01, H102 1.04, Si75 1.73", "H102": "O99 1.04", "O106": "Si84 1.65, Mo149 1.98", "H109": "O99 1.01", "Mo149": "O106 1.98, Cl153 2.27, Cl152 2.29, Cl154 2.29, Cl151 2.36, Cl150 2.52", "Cl150": "Mo149 2.52"}, "bader_charges_e": {"O99": -1.41, "H102": 0.65, "O106": -1.4, "H109": 0.67, "Mo149": 2.23, "Cl150": -0.6}, "moments_muB": {"cell": 1.0, "Mo149": 0.8}, "gap_eV": {"r²SCAN+rVV10": 0.54, "HSE06-D3(BJ)": 1.7}, "dipole_e_Å": -0.28}, {"state": "the products on the surface", "energy_eV": -0.54, "lengths_Å": {"H102–Cl150": 1.38, "Mo149–O106": 1.85, "O99–H102": 1.47, "H109–O99": 0.97, "Mo149–Cl150": 2.67, "O106–H109": 4.38}, "height_of_its_Mo_above_the_undisturbed_layer's_highest_heavy_atom_Å": -0.6, "bonded_neighbours_Å": {"O99": "H109 0.97, Si75 1.66", "H102": "Cl150 1.38", "O106": "Si84 1.66, Mo149 1.85", "H109": "O99 0.97", "Mo149": "O106 1.85, Cl153 2.24, Cl154 2.30, Cl152 2.30, Cl151 2.38, Cl150 2.67", "Cl150": "H102 1.38, Mo149 2.67"}, "bader_charges_e": {"O99": -1.41, "H102": 0.48, "O106": -1.29, "H109": 0.62, "Mo149": 2.25, "Cl150": -0.45}, "moments_muB": {"cell": 1.0, "Mo149": 0.78}, "gap_eV": {"r²SCAN+rVV10": 0.78, "HSE06-D3(BJ)": 1.98}, "dipole_e_Å": -0.08}, {"state": "the surface without what leaves", "energy_eV": -0.47, "lengths_Å": {"Mo149–O106": 1.79, "H109–O99": 0.96, "O106–H109": 3.88}, "height_of_its_Mo_above_the_undisturbed_layer's_highest_heavy_atom_Å": -0.7, "bonded_neighbours_Å": {"O99": "H109 0.96, Si75 1.62", "O106": "Si84 1.69, Mo149 1.79", "H109": "O99 0.96", "Mo149": "O106 1.79, Cl153 2.27, Cl154 2.28, Cl152 2.30, Cl151 2.32"}, "bader_charges_e": {"O99": -1.45, "O106": -1.22, "H109": 0.61, "Mo149": 2.22}, "moments_muB": {"cell": 1.0, "Mo149": 0.79}, "gap_eV": {"r²SCAN+rVV10": 1.05, "HSE06-D3(BJ)": 2.28}, "dipole_e_Å": 0.1}], "positions_Å": {"the reaction's top": "Si75 8.87 4.15 12.25; Si84 12.55 5.90 12.82; O99 9.47 4.64 13.80; H102 9.16 5.24 14.59; O106 12.02 5.37 14.29; H109 10.47 4.70 13.91; Mo149 12.12 6.14 16.12; Cl150 9.60 6.13 16.15; Cl151 11.99 8.25 15.08; Cl152 12.03 4.16 17.25; Cl153 14.38 6.04 15.99; Cl154 12.03 7.26 18.10"}, "notes_on_the_results": {"doubts": ["Its saddle wasn't followed down to the reactants and the products.", "Its saddle is so flat that the precursor's and the reacting atoms' vibrations show no unstable mode, so it may be only a shoulder."]}}, {"sort": "an attack across the Si–O bond that anchors the inhibitor", "equation": "O–[C₃H₉Si]* + MoCl₅ → O–MoCl₄* + [C₃H₉Si]Cl"}], "rates": {"celsius": [250, 400, 550], "gas_pressure_Pa": 10, "log10_collisions_with_a_site_per_second": [4.1, 4.1, 4.0], "the_whole_molecule": {"vibrations": "estimated", "entropy_of_adsorption_J_per_mol_K_at_400_C_and_1_bar": -166, "desorption": {"log10_prefactor_per_second_at_400_C": 16.5, "arrhenius_activation_energy_eV_at_400_C": {"r²SCAN+rVV10": 0.63, "rev-vdW-DF2": 0.54, "optB88-vdW": 0.83, "HSE06-D3(BJ)": 0.77}, "log10_rate_constant_per_second": {"r²SCAN+rVV10": [10.5, 11.9, 12.7], "rev-vdW-DF2": [11.3, 12.5, 13.2], "optB88-vdW": [8.5, 10.3, 11.4], "HSE06-D3(BJ)": [9.1, 10.8, 11.8], "spread": [2.8, 2.2, 1.8]}}, "log10_share_of_sites_taken_if_it_did_not_react": {"r²SCAN+rVV10": [-6.3, -7.8, -8.6], "rev-vdW-DF2": [-7.2, -8.4, -9.2], "optB88-vdW": [-4.4, -6.2, -7.4], "HSE06-D3(BJ)": [-4.9, -6.7, -7.8], "spread": [2.8, 2.2, 1.8]}}, "reactions": [{"equation": "O–H* + MoCl₅ → O–MoCl₄* + HCl", "vibrations": "from the clean face and estimated", "over_its_transition_state_from_the_bound_molecule": {"log10_prefactor_per_second_at_400_C": 10.7, "arrhenius_activation_energy_eV_at_400_C": {"r²SCAN+rVV10": 0.38, "rev-vdW-DF2": 0.47, "optB88-vdW": 0.48, "HSE06-D3(BJ)": 0.49}, "log10_rate_constant_per_second": {"r²SCAN+rVV10": [7.0, 7.9, 8.4], "rev-vdW-DF2": [6.2, 7.2, 7.9], "optB88-vdW": [6.1, 7.2, 7.8], "HSE06-D3(BJ)": [6.0, 7.1, 7.7], "spread": [1.0, 0.8, 0.7]}}, "log10_reverse_rate_constant_per_second": {"r²SCAN+rVV10": [9.8, 10.4, 10.8], "rev-vdW-DF2": [10.4, 10.9, 11.1], "optB88-vdW": [10.3, 10.8, 11.1], "HSE06-D3(BJ)": [9.5, 10.2, 10.6], "spread": [0.9, 0.7, 0.5]}, "desorption_of_its_by_product": "at once", "log10_chance_that_a_colliding_molecule_reacts_before_it_leaves": {"r²SCAN+rVV10": [-3.4, -4.0, -4.3], "rev-vdW-DF2": [-5.1, -5.3, -5.4], "optB88-vdW": [-2.4, -3.2, -3.6], "HSE06-D3(BJ)": [-3.1, -3.7, -4.1], "spread": [2.7, 2.1, 1.8]}, "log10_rate_per_site_per_second_if_it_were_the_only_reaction": {"r²SCAN+rVV10": [0.7, 0.1, -0.2], "rev-vdW-DF2": [-1.0, -1.2, -1.3], "optB88-vdW": [1.8, 0.9, 0.4], "HSE06-D3(BJ)": [1.1, 0.4, 0.0], "spread": [2.8, 2.1, 1.7]}}, {"equation": "O–[C₃H₉Si]* + MoCl₅ → O–MoCl₄* + [C₃H₉Si]Cl, where the inhibitor's group is in square brackets", "vibrations": "estimated", "over_its_transition_state_from_the_bound_molecule": {"log10_prefactor_per_second_at_400_C": 10.7, "log10_rate_constant_per_second": {"r²SCAN+rVV10": [-14.0, -8.5, -5.0], "rev-vdW-DF2": [-14.4, -8.8, -5.2], "optB88-vdW": [-14.7, -9.0, -5.4], "HSE06-D3(BJ)": [-15.9, -9.9, -6.2], "spread": [1.9, 1.4, 1.2]}}, "log10_rate_per_site_per_second_if_it_were_the_only_reaction": {"r²SCAN+rVV10": [-20.3, -16.2, -13.6], "rev-vdW-DF2": [-21.5, -17.2, -14.4], "optB88-vdW": [-19.0, -15.2, -12.8], "HSE06-D3(BJ)": [-20.8, -16.6, -13.9], "spread": [2.5, 2.0, 1.6]}}]}}, "run_times": ["annealing of the layer with the learned potential PET-MAD and D3(BJ), 2 runs (148 to 160 atoms): 389 to 411 s each on 16 vCPUs (AMD EPYC, Intel Xeon).", "search for the precursor's poses on the layer with the learned potential PET-MAD and D3(BJ), 2 runs (154 to 166 atoms): 988 to 1,002 s each on 16 vCPUs (AMD EPYC).", "search for the precursor's reaction in the layer with the learned potential PET-MAD and D3(BJ), 4 runs (154 to 166 atoms): 2,527 to 3,899 s each on 16 vCPUs (AMD EPYC, Intel Xeon).", "r²SCAN+rVV10 relaxation of a molecule in the DFT code, with the learned potential PET-MAD choosing the steps, 4 runs (2 to 14 atoms): 15 to 104 s each on 8 vCPUs (AMD EPYC).", "r²SCAN+rVV10 single point of a molecule in the DFT code, with a search for lower electronic states, 4 runs (2 to 14 atoms): 16 to 59 s each on 8 vCPUs (AMD EPYC).", "r²SCAN+rVV10 relaxation, with the learned potential PET-MAD choosing the steps, 20 runs (140 to 166 atoms): 51 to 872 s each on 16 vCPUs (AMD EPYC, Intel Xeon).", "anneals by molecular dynamics, and relaxations with a learned potential, and not DFT, 6 runs (154 to 166 atoms): 148 to 203 s each on one shared H100.", "r²SCAN+rVV10 single point, with a search for lower electronic states, 16 runs (140 to 166 atoms): 69 to 966 s each on 16 vCPUs (AMD EPYC, Intel Xeon).", "r²SCAN+rVV10 search for a saddle in the DFT code, with the learned potential PET-MAD choosing the steps, 5 runs (154 to 166 atoms): 331 to 2,220 s each on 16 vCPUs (AMD EPYC, Intel Xeon).", "rev-vdW-DF2 single point, with a search for lower electronic states, 2 runs (148 to 160 atoms): 119 to 140 s each on 16 vCPUs (AMD EPYC, Intel Xeon).", "optB88-vdW single point, with a search for lower electronic states, 2 runs (148 to 160 atoms): 53 to 60 s each on 16 vCPUs (AMD EPYC).", "HSE06-D3(BJ) single point, with a search for lower electronic states, 2 runs (148 to 160 atoms): 558 to 645 s each on 16 vCPUs (Intel Xeon).", "rev-vdW-DF2 single point of a molecule in the DFT code, with a search for lower electronic states, 4 runs (2 to 14 atoms): 15 to 99 s each on 8 vCPUs (AMD EPYC, Intel Xeon).", "optB88-vdW single point of a molecule in the DFT code, with a search for lower electronic states, 4 runs (2 to 14 atoms): 11 to 95 s each on 8 vCPUs (AMD EPYC, Intel Xeon).", "HSE06-D3(BJ) single point of a molecule in the DFT code, with a search for lower electronic states (6 atoms): 16 s on one H200.", "HSE06-D3(BJ) single point of a molecule in the DFT code, with a search for lower electronic states, 3 runs (2 to 14 atoms): 14 to 120 s each on 8 vCPUs (AMD EPYC, Intel Xeon).", "rev-vdW-DF2 single points on 7 structures in the DFT code, with a search for lower electronic states, 2 runs (154 to 166 atoms): 790 to 915 s each on 16 vCPUs (AMD EPYC).", "optB88-vdW single points on 7 structures in the DFT code, with a search for lower electronic states, 2 runs (154 to 166 atoms): 924 to 1,051 s each on 16 vCPUs (AMD EPYC, Intel Xeon).", "HSE06-D3(BJ) single points on 7 structures in the DFT code, with a search for lower electronic states, 2 runs (154 to 166 atoms): 3,798 to 4,145 s each on 16 vCPUs (AMD EPYC).", "r²SCAN+rVV10 force constants by finite differences in the DFT code, 2 runs (148 to 154 atoms): 235 to 1,386 s each on 16 vCPUs (AMD EPYC).", "r²SCAN+rVV10 force constants by finite differences in the DFT code (6 atoms): 446 s on 8 vCPUs (AMD EPYC)."]}